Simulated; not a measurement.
{"formula": "FrNiP3O9", "space_group": "R32", "property": "effective masses", "method": {"name": "r²SCAN+U without spin–orbit coupling or phonons, as the bare bands' conductivity masses, averaged over each edge's carriers at 300 K", "program": "The DFT code and BoltzTraP2 26.3.1"}, "notes": ["A carrier's mass is the harmonic mean over directions.", "The distance to the next band is the least at one k-point, among the states within 0.1 eV of the edge.", "Spin–orbit coupling on its heavy atoms can change the masses markedly.", "The moments are held in their order, which a real crystal may have lost at 300 K. Another order, even of nearly the same energy, can halve or double a heavy mass.", "These masses can depend strongly on the U, and with the same U two codes differed by a quarter in one of our tests. Real carriers in such a crystal may hop as small polarons, which are left out.", "The remaining notes are on the crystal's structure and ground state.", "Nearly all the compounds of Fr from which the hull is built are copies of like elements' compounds, so a missing competing phase is likelier than usual.", "In our tests on oxides of divalent Mn or Ni, the gap in r²SCAN with a U was mostly too narrow, by up to 1.8 eV.", "r²SCAN+U can choose the wrong magnetic order, or give one to a crystal that really has none."], "caution": "Some of these results are doubtful; see the notes after them.", "values": {"electron_mass_mₑ": 28, "electron_masses_by_direction_mₑ": {"in the ab plane": 30, "along c": 24}, "electron_density_of_states_mass_mₑ": 16, "effective_density_of_conduction_states_at_300_K_per_cm3": 1.6e+21, "distance_to_the_next_conduction_band_of_its_spin_eV": 0.0, "hole_mass_mₑ": 15, "hole_masses_by_direction_mₑ": {"in the ab plane": 17, "along c": 13}, "hole_density_of_states_mass_mₑ": 16, "effective_density_of_valence_states_at_300_K_per_cm3": 1.6e+21, "distance_to_the_next_valence_band_of_its_spin_eV": 0.0}, "structure": {"cell": {"a": 10.28, "c": 7.486}, "sites": [["Fr", "3a", 0, 0, 0], ["Ni", "3b", 0, 0, 0.5], ["P", "9d", 0.5741, 0, 0], ["O", "9e", 0.6524, 0, 0.5], ["O", "18f", 0.0939, 0.9039, 0.344]], "relaxed_in": "r²SCAN+U (U = 2.4 eV on Ni)", "starting_structure": "a guess, made by putting other elements into another crystal's structure, with its cell estimated from like compounds, by learned potentials and a fit to DFT's volumes"}, "ground_state": {"method": "r²SCAN+U", "program": "dft", "energy_above_hull_meV_per_atom": 0, "magnetic_order": "antiferromagnetic"}, "notes_on_the_results": {"notes": ["The magnetic cell is twice as large as the crystal's primitive cell. That folds the bands, so the next band can be the same one, brought from another wavevector.", "The remaining notes are on the crystal's structure and ground state.", "The crystal's relaxation began in space group R3 with 14 atoms in the primitive cell, and ended within 0.03 Å of the higher symmetry of space group R32."], "on_the_method": {"known_error": "We have no test on magnets or on bands as narrow as its electrons' and holes', whose masses depend strongly on the functional and the U, and whose real carriers often hop as small polarons."}}, "run_times": {"this_property": ["r²SCAN+U single point with band energies, 5 runs (28 atoms, 108 k-points, spin-polarised): from 82 s (bands at 20 k-points) to 9.4 min (bands at 320 k-points) on 16 vCPUs (Intel Xeon), summing to 28 min.", "BoltzTraP2, band interpolation and Boltzmann transport (28 atoms, 18 bands, 171 irreducible k-points): 5 s on 4 vCPUs (Intel Xeon).", "Together these used 7.5 vCPU-hours."]}}